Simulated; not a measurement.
{"material": "amorphous Ta₅₂Ti₂₈Nb₂₀ oxide", "family": "optical oxide films and glasses", "design": {"base": "Ta", "second": "Ti", "second_percent": 28, "third": "Nb", "third_percent": 20, "fourth": null, "fourth_percent": 0}, "nominal_atomic_percent": {"Nb": 5.95, "O": 70.24, "Ta": 15.48, "Ti": 8.33}, "method": "One cell of this glass, which learned potentials quenched from the melt and DFT then relaxed. One cell's values scatter about the glass's. Springs kept the hot anions from pairing. So fast a quench leaves more disorder than a real glass has, and the composition may really crystallise or unmix. VASP then calculated the cells in r²SCAN+rVV10 at one k-point, without spin. A cell counts as relaxed if no force is over 0.15 eV/Å. A learned potential proposes how the ions follow a strain or a field, and directions in which it slides are pinned. That can leave one cell's modulus a fifth too high. The moduli are Voigt's averages, an upper bound. Neighbours are counted within 1.32 times the cation's usual distance to its three nearest anions, and their means are over the cations. The mean bond length averages each kind of bond's median. The formation energy is from the elements' crystals and molecules, whose runs had their own cutoff and k-meshes, with no correction. The electrons' responses are plain r²SCAN's. The spectrum is of independent electrons on a finer mesh, with the empty bands raised by HSE06's shift. Tauc's line is fitted where α is 30,000 to 200,000 per cm, and no gap is given where it ends well below the cells' lowest transitions. The index is at 633 nm, from ε∞ in a finite field, with that spectrum's dispersion.", "check_against_measurements": {"summary": "Against measurements on dense films and bulk glasses of oxides and oxynitrides, this method's mean error, and its root-mean-square error in a change, were: density 1% low and 5% (45 cases); Young's modulus 18% low and 21% (29 cases); index 1% high and 3% (34 cases); dielectric constant κ 3% low and 37% (76 cases); Tauc gap 13% low and 23% (31 cases, and 1 with no value). Over amorphous materials of all sorts, they were 1% high and 2% for 50 bond lengths, and 1% high and 13% for 53 coordination numbers. No formation energy or thermal conductivity was compared.", "properties": {"density": {"bar": "met", "least_change_taken_as_resolved": "12%"}, "Young's modulus": {"bar": "missed, with an error in a change of 21% (23% among films), against a bar of 11% and 64% for predicting no change", "least_change_taken_as_resolved": "26%"}, "refractive index": {"bar": "missed, with an error in a change of 4.1% among films, against a bar of 3.5% and 19% for predicting no change", "least_change_taken_as_resolved": "7%"}, "dielectric constant κ": {"bar": "missed, with an error in a change of 37% (45% among films), against a bar of 15% and 90% for predicting no change", "least_change_taken_as_resolved": "57%"}, "Tauc gap": {"bar": "missed, with an error in a change of 23%, against a bar of 9% and 39% for predicting no change", "least_change_taken_as_resolved": "26%"}, "mean bond length": {"bar": "missed, with an error in a change of 2.7% among films, against a bar of 2% and 22% for predicting no change", "least_change_taken_as_resolved": "4%"}, "mean coordination number": {"bar": "missed, with an error in a change of 13% (15% among films), against a bar of 10% and 69% for predicting no change", "least_change_taken_as_resolved": "17%"}}}, "atoms_in_the_cell": {"Nb": 7, "O": 71, "Ta": 15, "Ti": 8}, "density_g_per_cm3": 6.041, "youngs_modulus_gpa": 85.909, "mean_coordination": 5.633, "mean_bond_length_angstrom": 1.956, "formation_energy_ev_per_atom": -3.036, "bulk_modulus_gpa": 82.478, "shear_modulus_gpa": 32.384, "failures": [], "structure_from_the_learned_potential": {"cubic_cell_side_angstrom": 11.012, "positions_angstrom": {"Nb": [[2.087, 10.283, 5.298], [8.115, 7.162, 7.045], [6.411, 6.597, 3.287], [4.54, 9.744, 11.002], [7.645, 4.361, 0.067], [1.748, 5.407, 6.041], [0.88, 1.417, 0.504]], "O": [[8.122, 7.572, 8.974], [4.863, 2.52, 2.154], [5.59, 5.249, 4.743], [5.927, 6.6, 7.704], [2.901, 9.408, 3.967], [0.82, 6.664, 5.037], [10.919, 1.408, 9.934], [8.416, 6.141, 0.551], [8.687, 3.904, 9.818], [4.958, 0.257, 3.632], [7.171, 9.059, 7.277], [9.047, 10.709, 8.688], [10.461, 5.073, 3.006], [4.596, 7.442, 3.061], [4.527, 2.422, 9.091], [6.714, 2.908, 6.86], [6.457, 0.291, 8.835], [4.03, 1.725, 6.674], [3.51, 5.802, 9.058], [9.289, 6.808, 5.235], [0.875, 5.764, 7.586], [5.933, 5.292, 2.119], [6.409, 2.901, 10.989], [8.953, 3.287, 4.727], [6.784, 7.477, 5.458], [6.104, 0.222, 6.318], [7.869, 5.36, 3.908], [10.474, 7.979, 3.422], [1.603, 7.742, 9.215], [3.836, 4.032, 10.932], [9.372, 10.043, 2.524], [7.976, 5.294, 6.766], [6.195, 5.611, 10.23], [7.951, 7.456, 2.573], [3.432, 6.379, 5.719], [4.026, 7.413, 0.174], [1.689, 5.937, 0.382], [2.666, 1.652, 0.25], [3.26, 5.189, 2.666], [10.312, 6.258, 9.802], [6.664, 9.293, 3.545], [6.327, 2.965, 4.091], [0.218, 2.847, 1.54], [0.708, 10.792, 1.363], [5.083, 0.459, 0.028], [8.856, 9.439, 5.269], [5.84, 9.176, 1.392], [3.108, 9.997, 9.736], [3.031, 10.437, 6.888], [10.459, 8.276, 0.572], [1.337, 8.7, 6.421], [1.121, 1.743, 7.423], [9.876, 7.952, 7.193], [0.654, 10.279, 8.395], [1.519, 4.035, 9.511], [2.936, 4.035, 7.185], [7.669, 0.512, 4.439], [3.929, 8.126, 7.789], [3.513, 9.812, 1.587], [10.279, 1.501, 3.494], [9.895, 0.844, 6.376], [0.185, 10.043, 4.683], [4.959, 9.06, 5.331], [1.693, 7.98, 2.122], [1.967, 1.06, 4.81], [8.095, 9.283, 10.971], [1.092, 3.8, 5.373], [3.511, 3.274, 4.609], [8.451, 3.443, 1.734], [5.701, 8.688, 9.755], [7.198, 0.525, 1.822]], "Ta": [[4.603, 4.044, 3.431], [2.308, 2.422, 6.172], [5.639, 1.559, 7.599], [4.842, 7.4, 6.306], [5.087, 6.839, 9.501], [1.057, 5.944, 9.554], [10.692, 8.194, 5.46], [7.409, 4.051, 5.382], [2.875, 6.717, 1.552], [2.248, 9.229, 8.263], [9.58, 0.245, 4.677], [4.628, 2.375, 0.186], [4.685, 9.417, 3.063], [6.892, 9.778, 5.448], [9.876, 3.304, 2.86]], "Ti": [[10.646, 0.676, 8.224], [0.061, 9.103, 1.954], [3.253, 3.97, 9.112], [7.565, 9.85, 9.062], [6.302, 1.308, 3.169], [7.743, 9.767, 1.749], [9.358, 6.497, 3.425], [9.07, 7.438, 10.592]]}}, "structure_relaxed_by_dft": {"cubic_cell_side_angstrom": 11.031, "positions_angstrom": {"Nb": [[2.106, 10.304, 5.319], [8.129, 7.178, 7.062], [6.449, 6.68, 3.306], [4.572, 9.756, 11.006], [7.651, 4.4, 0.091], [1.724, 5.406, 6.04], [0.897, 1.405, 0.505]], "O": [[8.131, 7.609, 9.001], [4.87, 2.547, 2.165], [5.615, 5.297, 4.778], [5.935, 6.614, 7.705], [2.884, 9.419, 3.959], [0.77, 6.669, 5.079], [10.979, 1.377, 9.938], [8.415, 6.187, 0.552], [8.687, 3.962, 9.843], [4.996, 0.242, 3.619], [7.172, 9.064, 7.282], [9.079, 10.689, 8.698], [10.502, 5.116, 3.012], [4.592, 7.451, 3.071], [4.559, 2.425, 9.123], [6.716, 2.907, 6.847], [6.465, 0.266, 8.849], [4.029, 1.74, 6.711], [3.5, 5.805, 9.066], [9.283, 6.852, 5.269], [0.846, 5.743, 7.601], [5.964, 5.344, 2.158], [6.422, 2.936, 0.01], [8.976, 3.351, 4.741], [6.797, 7.499, 5.459], [6.08, 0.204, 6.325], [7.886, 5.423, 3.927], [10.5, 8.019, 3.463], [1.617, 7.744, 9.221], [3.828, 4.035, 10.945], [9.374, 10.059, 2.556], [7.991, 5.317, 6.797], [6.193, 5.628, 10.248], [8.01, 7.494, 2.571], [3.398, 6.37, 5.707], [4.029, 7.427, 0.155], [1.706, 5.946, 0.364], [2.686, 1.646, 0.265], [3.278, 5.195, 2.66], [10.325, 6.274, 9.829], [6.639, 9.223, 3.567], [6.368, 3.006, 4.069], [0.234, 2.829, 1.549], [0.706, 10.81, 1.385], [5.097, 0.459, 0.048], [8.859, 9.45, 5.288], [5.854, 9.178, 1.399], [3.136, 10.0, 9.743], [3.068, 10.449, 6.9], [10.457, 8.305, 0.615], [1.36, 8.7, 6.434], [1.112, 1.709, 7.378], [9.889, 7.985, 7.239], [0.681, 10.29, 8.373], [1.535, 4.031, 9.52], [2.908, 4.039, 7.186], [7.654, 0.473, 4.442], [3.927, 8.102, 7.788], [3.513, 9.791, 1.563], [10.254, 1.519, 3.513], [9.869, 0.842, 6.392], [0.185, 10.076, 4.732], [4.936, 9.05, 5.344], [1.691, 7.972, 2.137], [2.019, 1.052, 4.788], [8.107, 9.317, 10.994], [1.096, 3.79, 5.336], [3.551, 3.301, 4.628], [8.495, 3.49, 1.752], [5.709, 8.7, 9.752], [7.202, 0.502, 1.835]], "Ta": [[4.638, 4.077, 3.437], [2.313, 2.425, 6.152], [5.654, 1.55, 7.608], [4.842, 7.372, 6.284], [5.083, 6.852, 9.502], [1.059, 5.949, 9.552], [10.702, 8.232, 5.508], [7.415, 4.085, 5.387], [2.886, 6.725, 1.549], [2.28, 9.227, 8.261], [9.584, 0.236, 4.684], [4.641, 2.381, 0.191], [4.658, 9.428, 3.066], [6.891, 9.78, 5.455], [9.93, 3.333, 2.87]], "Ti": [[10.677, 0.664, 8.222], [0.069, 9.124, 1.992], [3.268, 3.968, 9.115], [7.586, 9.848, 9.075], [6.326, 1.32, 3.165], [7.758, 9.753, 1.751], [9.399, 6.524, 3.457], [9.101, 7.462, 10.606]]}}, "run_times": ["melt and quench on the learned potential PET-MAD-S 1.6 (with VASP's single points, to correct its pressure), 6 runs (101 to 104 atoms): 5,406 to 9,394 s each on 4 vCPUs (AMD EPYC, Intel Xeon).", "r²SCAN+rVV10 relaxation in VASP, 6 runs (101 to 104 atoms): 590 to 2,038 s each on 16 vCPUs (AMD EPYC).", "r²SCAN response to a field in VASP, 4 runs (101 to 104 atoms): 1,660 to 4,119 s each on 16 vCPUs (AMD EPYC, Intel Xeon).", "r²SCAN+rVV10 force constants in VASP, 4 runs (101 to 104 atoms): 730 to 1,019 s each on 16 vCPUs (AMD EPYC, Intel Xeon).", "r²SCAN+rVV10 elastic constants in VASP, 6 runs (101 to 104 atoms): 1,093 to 1,898 s each on 16 vCPUs (AMD EPYC, Intel Xeon).", "HSE06 levels in VASP, 4 runs (101 to 104 atoms): 360 to 467 s each on 16 vCPUs (AMD EPYC, Intel Xeon).", "r²SCAN optical spectrum in VASP, 4 runs (101 to 104 atoms): 734 to 1,361 s each on 16 vCPUs (AMD EPYC, Intel Xeon).", "r²SCAN response to a field in VASP (again, by damped steps, as the Born charges had missed their sum rule) (101 atoms): 5,111 s on 16 vCPUs (AMD EPYC)."]}